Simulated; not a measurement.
{"formula": "Co2NiGe2", "space_group": "Pmma", "property": "magnetocrystalline anisotropy and orbital moments", "method": {"name": "r²SCAN with spin–orbit coupling, in the projected form, by second variation, summed by tetrahedra, without the spins' canting", "program": "dft", "known_error": "On 20 ferromagnetic metals in our tests, given their measured structures and orders, it had the measured easy direction for 16 and the anisotropy constant within a factor of two for 10, but another order can reverse its sign. r²SCAN has no unique form for spins that can tilt. On 60 random magnets with small cells, in the DFT code but with smearing, older PAW data and coarser k-meshes, the spin–orbit part in its multicollinear form, which we trust less, differed from the projected form's by a median of 21%, and had the other sign for 6."}, "notes": ["The anisotropy is for 0 K, and includes the dipolar energy. We haven't tested the orbital moments against measurements.", "An element's sites are numbered as they come in the structure.", "The remaining notes are on the crystal's structure and ground state.", "r²SCAN puts the magnetic metals Cr, Fe and Co too low in energy beside many of their compounds, so one that has been made can seem unstable, most of all where that element is among its competing phases.", "r²SCAN can give a metal moments that are too large, or that the real one lacks, and can choose the wrong order."], "values": {"anisotropy_constant_MJ_per_m3": 0.21, "anisotropy_energy_meV_per_magnetic_atom": 0.081, "easy_axis": "b", "hard_axis": "c", "direction_is_clear_of_the_k_point_error": true, "spin_magnetisation_T": 0.16, "orbital_moments_μB": {"spins along b": {"Co1": -0.002, "Co2": 0.03, "Ni": 0.004}, "spins along a": {"Co1": 0.006, "Co2": 0.018, "Ni": 0.0}}}, "structure": {"cell": {"a": 4.927, "b": 3.773, "c": 6.598}, "sites": [["Co", "2a", 0, 0, 0], ["Co", "2e", 0.25, 0, 0.3374], ["Ni", "2d", 0, 0.5, 0.5], ["Ge", "2e", 0.25, 0, 0.6902], ["Ge", "2f", 0.25, 0.5, 0.1299]], "relaxed_in": "r²SCAN", "starting_structure": "a calculated one, made by putting other elements into a structure from the Materials Project or the Crystallography Open Database and relaxing it with the learned potential PET-OMat"}, "ground_state": {"method": "r²SCAN", "program": "dft", "energy_above_hull_meV_per_atom": 29, "magnetic_order": "ferromagnetic"}, "notes_on_the_results": {"notes": ["Spin–orbit coupling is added to the collinear state by second variation. In r²SCAN the spin moments within atomic spheres are Co1 0.18, Co2 0.67, Ni 0.11 μB.", "The easiest direction is b. Spins along a cost 0.081 meV per magnetic atom more, and along c, the hardest, 0.192. The barrier between the first two is K = 0.211 MJ/m³, to within about 0.036 from the k-points and how they are summed.", "In meV per magnetic atom, the energy along a less that along b is made of +0.077 from spin–orbit coupling in second variation with smearing, +0.004 from removing the smearing and +0.000 from the dipolar fields between the atoms (without a sample's shape). Half the change in each element's spin–orbit energy is Co +0.072, Ni +0.004, Ge +0.002. That splits what two elements cause together equally between them, and would add up to the first part if second order were exact.", "Orbital moments are means over a site's atoms, projected on orthogonalised (Löwdin) atomic orbitals, in second variation, and positive where parallel to the atom's spin.", "The anisotropy field 2|K|/M would be 3.36 T and the hardness 3.26, but no field, magnetic hardness or energy product is given as a value where μ₀M is under 0.2 T.", "The dipolar part is summed over the spin density of the run without spin–orbit coupling. It leaves out each atom's field on itself, taking an atom to be all the points that lie nearest to it.", "In its projected form, r²SCAN sees the spin density only along the direction that is being tested, so a tilt of the spins away from that direction has no exchange field. Symmetry lets the spins cant when they lie along some of these directions. The projected form leaves out the energy of that canting, which can exceed the whole anisotropy, and reverse its sign.", "The finest k-mesh has 3,200 points. The directions' energies are summed on it by tetrahedra, which have no smearing but converge more slowly with the k-mesh. The density, the spin and orbital moments and the elements' shares have a Gaussian smearing of 0.1 eV. The PAW data and the cutoff, of 561 eV, are the defaults of the DFT code."]}, "run_times": {"this_property": ["r²SCAN single point (10 atoms, 400 k-points, spin-polarised): 43 s on 8 vCPUs (Intel Xeon).", "NumPy and SciPy, dipolar sum over the spin density: 6 s on 8 vCPUs (Intel Xeon).", "r²SCAN single point with force-theorem magnetic anisotropy, continued from the converged state (10 atoms, 400 k-points, 3,200-point k-mesh for the non-self-consistent bands, spin-polarised): 7.1 min on 8 vCPUs (Intel Xeon).", "Together these used 63 vCPU-minutes."]}}